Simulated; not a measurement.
{"formula": "Ni5Ga3", "space_group": "Cmmm", "property": "plasma frequency and Fermi velocity", "method": {"name": "r²SCAN", "program": "The DFT code and BoltzTraP2 26.3.1", "known_error": "In our tests on 28 metals, its plasma frequencies missed the measured ones by 13% in the median and were mostly too high, most of all in the magnets Fe and FeSn, at 1.7 and 2.6 times the measured."}, "notes": ["BoltzTraP2 interpolated the bands from 2477 irreducible k-points. The sums over the Fermi surface are at 300 K, without spin–orbit coupling. The plasma frequency is Drude's, unscreened. All electrons are taken to have one mean free path λ, which isn't calculated. Correlations that make electrons heavier are left out."], "structure": {"cell": {"a": 6.685, "b": 7.437, "c": 3.7}, "sites": [["Ni", "2a", 0, 0, 0], ["Ni", "4e", 0.25, 0.25, 0], ["Ni", "4h", 0.2749, 0, 0.5], ["Ga", "2b", 0.5, 0, 0], ["Ga", "4j", 0, 0.219, 0.5]], "relaxed_in": "r²SCAN", "starting_structure": "a measured one from the Crystallography Open Database"}, "values": {"plasma_frequency_eV": 4.07, "rms_fermi_velocity_1e5_m_per_s": 3.94, "resistivity_times_mean_free_path_1e-16_ohm_m2": 13.1, "lowest_plasma_frequency_eV": 3.69, "highest_plasma_frequency_eV": 4.49, "resistivity_times_mean_free_path_along_best_axis_1e-16_ohm_m2": 11.2, "resistivity_times_mean_free_path_along_worst_axis_1e-16_ohm_m2": 16.6}, "ground_state": {"method": "r²SCAN", "program": "dft", "energy_above_hull_meV_per_atom": 0, "magnetic_order": "none"}, "notes_on_the_results": {"notes": ["The plasma frequency is 4.49 eV along a, 4.00 along c and 3.69 along b, with a root mean square of 4.07.", "The resistivity times λ is 11.2 × 10⁻¹⁶ Ω m² along a, 12.5 along c and 16.6 along b, with a harmonic mean of 13.1."]}, "run_times": {"this_property": ["r²SCAN single point with band energies (8 atoms, 512 k-points, bands at 144 k-points): 18 s on 4 vCPUs (AMD EPYC).", "r²SCAN single point with band energies, 7 runs (8 atoms, 512 k-points): from 7 s (bands at 320 k-points) to 33 s (bands at 1,238 k-points) on 16 vCPUs (AMD EPYC), summing to 2.2 min.", "BoltzTraP2, band interpolation and Boltzmann transport, 4 runs (8 atoms, 6 bands): from 6 s (144 irreducible k-points) to 36 s (2,477 irreducible k-points) on 4 vCPUs (Intel Xeon), summing to 60 s.", "Together these used 40 vCPU-minutes."]}}